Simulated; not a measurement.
{"title": "A matched pair for the selective deposition of HfO₂: HfCp₂Me₂, with no inhibitor, on oxidised W and on SiO₂", "precursor": "HfCp₂Me₂ [bis(cyclopentadienyl)dimethylhafnium]", "series": ["Selective deposition: HfCp₂Me₂ [bis(cyclopentadienyl)dimethylhafnium], with no inhibitor, on two surfaces. The first is each member in turn, and the second is amorphous SiO₂ with 4.1 OH per nm²", "Selective deposition: each precursor, with no inhibitor, on two surfaces. The first is amorphous WO₃ with 4.1 OH per nm² (a model of tungsten's native oxide), and the second is amorphous SiO₂ with 4.1 OH per nm²"], "method": "Plane-wave PAW DFT, on periodic slabs. Learned potentials quenched any glass and proposed the poses and paths, and r²SCAN+rVV10 refined the lowest, so it gives the structures, bond lengths and charges. The other functionals' energies are single points on those structures, with hybrids only where the slab has a gap. A lower pose or path may exist, and only a few sorts of first reaction were searched.", "known_errors": "Such calculations failed our test of whether they predict a measured selectivity. A kinetic rule, which we fixed beforehand, turned their energies into a call of growth on one surface, on the other, or with no selectivity. It was right for 22 of 50 published cases (44%), where always saying “no selectivity” is right for 25. Of the 25 selective cases it got 6 and had 3 backwards, and it called 9 of the other 25 selective. Where all the functionals agreed it was right for 19 of 38. On 24 further cases it got 11, as does that same guess. This tests the slabs, the energies and that rule together, and says nothing of any one energy's accuracy. The simpler comparisons of rates that are given here weren't tested themselves, and neither they nor the methods' agreement should be read as a forecast of whether or where a film grows. Each surface is one small, ideal patch, which is taken to stay as it is. A rate is that of the most reactive site that was found, however scarce, so a face with few such sites can seem as reactive as one with many. Steps, grain boundaries, dirt, later reactions, the precursor's decomposition in the gas and the growth of nuclei are left out, so a ratio of first steps' rates isn't a film's selectivity. This method's transition states missed our check against measurements: r²SCAN+rVV10 put 18 of 19, mostly of small molecules on silicon and metals, lower against the gas than experiments do, and was off by 0.38 eV on average (76% of their mean size, or 3.7 decades in a rate at 250 °C), and rev-vdW-DF2 by 0.30 eV (59%). A second check judged r²SCAN+rVV10's mean errors by pass marks that we fixed beforehand. Its measurements are mostly of small molecules, and its desorptions mostly of weakly bound ones, near 200 K. The 55 free-energy barriers to desorption from metals were 22% off, mostly too high, which passes, but is no better than guessing one value for all (rev-vdW-DF2 was 30% off, mostly too low, and misses). Without Au and Ag r²SCAN+rVV10's error is 32%, which would miss. The 31 on bare oxides and graphite were 18% off, which passes (rev-vdW-DF2 was 29% off, and misses). The 20 prefactors of desorption were 1.5 decades off, mostly too high, which only just passes, but is no better than guessing one value for all. The 16 free-energy barriers to a first reaction on metals were 26% off, mostly too low, which misses (rev-vdW-DF2 was 26% off, mostly too low, and misses). The 14 free-energy barriers to a layer's decomposition on metals were 51% off, mostly too high, which misses, and is no better than guessing one value for all (rev-vdW-DF2 was 50% off, and misses). The worst was four times too high, in a perfect layer that left its fragments no free site, and 3 more layers gave no value. The 10 chances that a precursor reacts at a collision were 4.2 decades off, too high in 8, which misses, and is no better than guessing one value for all (rev-vdW-DF2 was 4.0 decades off, too high in 8, and misses). About half of those references are our estimates from the dose that saturates a face, whereas the calculation is for its best site. The 12 chances that H₂ or CH₄ reacts at a collision with a metal were 1.6 decades off, too high in 12, which passes (rev-vdW-DF2 was 1.0 decades off, too high in 10, and passes). The 43 full layers' densities were 27% off, which misses. On metals the outcome was right for 42 of 43 molecules that react on heating, and 18 of 27 that leave whole, which misses. Another 5 of its slowest cases hadn't ended. No rate was checked for a precursor of Mo, Ru or Hf, on a native oxide, or for any precursor on a layer. The SiO₂ slab isn't in its lowest form. The values here count from the slab as it was prepared, unless they say otherwise.", "definitions": "Energies are electronic ones, in eV, with no zero-point term. A binding energy, a top and a reaction energy count from the surface and the molecule apart, and are negative where they lie lower. A reaction's top is its highest saddle, or what stands in for one, and its products may lie higher still. Its barrier is that top above the whole molecule's bound state, as it's given. No barrier was searched between that state and the gas or a path's start, so the desorption barrier is taken as the binding's size. A reaction's values are those of the site where its path was followed, and its product may lie lower at another. A table of the fastest reaction's rates takes each method's own fastest at each temperature. A star marks what is bound to the surface, and ·H a molecule or ligand that has taken up a hydrogen.", "rates": {"about": "Rates are by transition-state theory, from each named method's energies on r²SCAN+rVV10's structures, with a value for each temperature. The spread is the range of the methods' logarithms. rev-vdW-DF2 and optB88-vdW are close kin, so their agreement shows little. Gases are ideal, with their translation, rigid rotation, symmetry number and spin. Calculated vibrations are r²SCAN+rVV10's harmonic ones, of the whole molecule and of the surface's light atoms that it engages. A small imaginary one counts as real, and any under 50 cm⁻¹ is raised to that. Estimated vibrations come from a rule of ours, which turns a gas's rigid motions into soft vibrations and is fitted to calculated ones, so their prefactors are only typical ones. On 919 calculated states, most of them outside that fit, it misses the free energy's thermal part by 12% on average (about 13-fold in a rate at 280 °C), and by far more with bulky ligands, so it's shifted to match a like calculated state where there is one. Every site is taken to cover 0.2 nm², to match the calculated one, to ignore its neighbours and to trap each molecule that strikes it while it's empty. Desorption follows from that by detailed balance. “At once” marks a constant over kT/h, about 10¹³ s⁻¹, where this theory fails and no spread is given. A reaction's rate is how fast an unreacted site is converted for good, if that were its only reaction. A product can fall back until its by-product leaves, or until a further step uses it up, which is assumed to take a second. Only the time that a site spends unreacted is counted, so a rate can exceed that step's. The rate includes the wait for a molecule, so it can't exceed the collisions, and methods that all reach that limit may still differ on the barrier. Tunnelling, other conformers and a weakly bound molecule's free gliding are left out, so the spread isn't the whole error. These are single steps on an ideal face, and not rates of growth.", "celsius": [150, 250, 350], "pressures_Pa": {"precursor": 10}}, "surfaces": {"oxidised W": {"is": "amorphous WO₃ with 4.1 OH per nm² (a model of tungsten's native oxide)", "note": "This is one patch of 1.5 nm² of one glass, whose sites differ from each other and from other patches'. All of its W is W(VI), where a real native oxide has lower oxides and the metal beneath it, which can take or give electrons.", "slab's_band_edges_from_the_vacuum_eV": {"r²SCAN+rVV10": {"highest_filled": -8.19, "lowest_empty": -5.36}, "HSE06-D3(BJ)": {"highest_filled": -8.97, "lowest_empty": -5.14}}}, "SiO₂": {"is": "amorphous SiO₂ with 4.1 OH per nm²", "note": "This is one patch of 1.5 nm² of one glass, whose sites differ from each other and from other patches'. It has strained small rings, and hollows about 5 Å deep.", "slab's_band_edges_from_the_vacuum_eV": {"r²SCAN+rVV10": {"highest_filled": -8.15, "lowest_empty": -1.93}, "HSE06-D3(BJ)": {"highest_filled": -9.09, "lowest_empty": -1.75}}}}, "precursor_on_the_clean_surfaces": {"SiO₂": {"cell": "1.45 nm², 101 atoms before the gas, 1×1 k-points and 540 eV", "whole_molecule": {"shortest_distances_Å": {"its C to the face's H": 2.1}, "bader_charge_of_the_bound_molecule_e": 0.06, "binding_energy_eV": {"r²SCAN+rVV10": -1.2, "rev-vdW-DF2": -1.09, "optB88-vdW": -1.44, "HSE06-D3(BJ)": -1.35, "ωB97M-V": -1.3, "spread": "0.35 eV (29%)"}, "vibrations": "calculated", "desorption": {"log10_prefactor_per_second_at_250_C": 18.1, "log10_rate_constant_per_second": {"r²SCAN+rVV10": [5.3, 7.8, 9.4], "rev-vdW-DF2": [6.6, 8.9, 10.3], "optB88-vdW": [2.4, 5.5, 7.5], "HSE06-D3(BJ)": [3.4, 6.3, 8.2], "ωB97M-V": [4.1, 6.8, 8.6], "spread": [4.2, 3.4, 2.8]}}}, "fastest_reaction_by_r²SCAN+rVV10_at_250_C": {"equation": "O–H* + HfCp₂Me₂ → O–Hf(C₅H₅)₂Me* + CH₄", "doubts": ["Some of these results are doubtful; see the notes after them."], "sort": "exchange of its Me with the face's O–H", "lengths_at_its_top_Å": {"O–H, parting": 1.31, "Hf–C, parting": 2.43, "H–C, forming": 1.32, "Hf–O, forming": 3.58}, "barrier_eV": {"r²SCAN+rVV10": 0.46, "rev-vdW-DF2": 0.36, "optB88-vdW": 0.38, "HSE06-D3(BJ)": 0.51, "ωB97M-V": 0.64, "spread": "0.28 eV (61%)"}, "top_eV": {"r²SCAN+rVV10": -0.74, "rev-vdW-DF2": -0.72, "optB88-vdW": -1.05, "HSE06-D3(BJ)": -0.84, "ωB97M-V": -0.66, "spread": "0.39 eV (53%)"}, "reaction_energy_with_the_by_product_in_the_gas_eV": {"r²SCAN+rVV10": -2.51, "rev-vdW-DF2": -2.42, "optB88-vdW": -2.74, "HSE06-D3(BJ)": -2.58, "ωB97M-V": -2.59, "spread": "0.32 eV (13%)"}, "desorption_barrier_of_the_by_product_eV": {"r²SCAN+rVV10": 0.16, "rev-vdW-DF2": 0.15, "optB88-vdW": 0.22, "HSE06-D3(BJ)": 0.18, "ωB97M-V": 0.18, "spread": "0.07 eV (44%)"}, "vibrations": "calculated", "log10_prefactor_per_second_at_250_C": 12.4, "notes_on_the_results": {"doubts": ["Another proposed path, which might be lower, came to nothing in DFT."]}}, "log10_rate_of_the_fastest_reaction_per_site_per_second": {"r²SCAN+rVV10": [4.1, 4.1, 3.7], "rev-vdW-DF2": [4.1, 4.0, 3.7], "optB88-vdW": [4.1, 4.1, 4.1], "HSE06-D3(BJ)": [4.1, 4.1, 4.0], "ωB97M-V": [4.1, 3.9, 3.3], "spread": [0.0, 0.2, 0.8]}, "other_reactions": [{"equation": "O–H* + HfCp₂Me₂ → O–Hf(C₅H₅)Me₂* + CpH", "doubts": ["Some of these results are doubtful; see the notes after them."], "r²SCAN+rVV10": {"top_eV": 0.36, "reaction_energy_with_the_by_product_in_the_gas_eV": -0.49}, "notes_on_the_results": {"doubts": ["Its saddle is very loose, or another motion's."]}}]}}, "comparison": {"about": "These are calculated steps on ideal slabs, and no forecast of whether or where a film grows, even where the methods agree. A rule that we built on such steps called 22 of 50 published cases of selective deposition rightly (44%), where always saying “no selectivity” gets 25. What follows comes from the same states as the rates above. The precursor's uptake is how often an empty site gains it for at least a second. Where the bound molecule stays that long, every collision is assumed to count, less any that a calculated saddle before that state turns back. Otherwise it's the collisions times the chance of its likeliest reaction that leaves its central atom there. It has a range where a product can fall back or carry that atom off, or where the whole molecule, if it ignored its neighbours, would fill most sites but leaves within a second, as the further step that uses that state up takes a second or no time. Where r²SCAN+rVV10 has a by-product leave within that second, its calculated exit is the further step, and gives no range.", "log10_of_the_precursor's_uptake_on_oxidised W_over_that_on_SiO₂": {"r²SCAN+rVV10": [0.0, 0.0, 0.2], "rev-vdW-DF2": [0.0, -0.1, -0.2], "optB88-vdW": [0.0, 0.0, 0.0], "HSE06-D3(BJ)": [0.0, 0.0, 0.1], "spread": [0.0, 0.1, 0.4]}, "at_250_C": "By r²SCAN+rVV10, on oxidised W the precursor is taken up by reacting (O–H* + HfCp₂Me₂ → O–Hf(C₅H₅)₂Me* + CH₄), at about 10^4 s⁻¹. On SiO₂ the precursor is taken up by reacting (O–H* + HfCp₂Me₂ → O–Hf(C₅H₅)₂Me* + CH₄), at about 10^4 s⁻¹. Its calculated uptake is within tenfold on the two by all 4 methods. It's over 1 s⁻¹ on both by all 4 methods."}, "run_times": {"about": "Measured hours of all the calculations that this pair draws on, most of which other records share. A card is a GPU.", "programs": ["dft", "dft", "PET-MAD-S 1.6.0", "simple-dftd3 1.7"], "r²SCAN+rVV10": {"core_hours": 451.1, "card_hours": 0.28}, "rev-vdW-DF2": {"core_hours": 8.39}, "optB88-vdW": {"core_hours": 9.61}, "HSE06-D3(BJ)": {"core_hours": 21.84, "card_hours": 0.07}, "ωB97M-V": {"core_hours": 81.66, "card_hours": 0.16}, "searches, and other runs": {"core_hours": 243.35, "card_hours": 0.2}}}